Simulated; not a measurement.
{"formula": "CdZn4Te4Se", "space_group": "Imm2", "property": "band gap", "method": {"name": "HSE06, without phonons or spin–orbit coupling, but for the values that name the coupling", "program": "dft", "known_error": "In our tests on 150 semiconductors to which it gave 1 to 4 eV, HSE06 missed the measured gap by 0.3 eV on average, and was up to about 1 eV too narrow in ionic ones."}, "notes": ["The change that spin–orbit coupling makes to the gap is from HSE06 made self-consistent with it.", "In our tests on 16 gaps under 4 eV, HSE06 with the coupling was 0.2 eV narrower than measured on average, and it can be 1 eV narrower in an ionic crystal."], "structure": {"cell": {"a": 4.304, "b": 21.422, "c": 6.096}, "sites": [["Cd", "2a", 0, 0, 0], ["Zn", "4d", 0, 0.2029, 0.0339], ["Zn", "4d", 0, 0.4031, 0.0316], ["Te", "4d", 0, 0.1029, 0.2847], ["Te", "4d", 0, 0.3027, 0.2849], ["Se", "2b", 0, 0.5, 0.246]], "relaxed_in": "r²SCAN+rVV10", "starting_structure": "a calculated one, made by putting other elements into a structure from the Materials Project or the Crystallography Open Database and relaxing it with the learned potential PET-OMat"}, "values": {"band_gap_eV": 2.03, "gap_type": "direct", "valence_top_at": "Γ", "conduction_bottom_at": "Γ", "least_direct_gap_eV": 2.03, "band_gap_with_spin_orbit_eV": 1.77, "least_direct_gap_with_spin_orbit_eV": 1.77}, "ground_state": {"method": "r²SCAN+rVV10", "program": "dft", "energy_above_hull_meV_per_atom": 13, "band_gap_eV": 1.56, "band_gap_with_spin_orbit_eV": 1.33, "magnetic_order": "none"}, "run_times": {"this_property": ["HSE06 single point, 2 runs (10 atoms): 27 s (15 k-points) and 53 s (48 k-points) on 16 vCPUs.", "HSE06+SOC single point (10 atoms, 15 k-points): 3.9 min on 16 vCPUs (Intel Xeon).", "Together these used 83 vCPU-minutes."]}}